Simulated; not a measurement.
{"material": "amorphous Sn₆₅Hf₂₁Ge₁₄ oxide", "family": "amorphous oxide semiconductors", "design": {"base": "Sn", "second": "Hf", "second_percent": 21, "third": "Ge", "third_percent": 14, "fourth": null, "fourth_percent": 0}, "nominal_atomic_percent": {"Ge": 4.67, "Hf": 7.0, "O": 66.67, "Sn": 21.67}, "method": "One cell of this glass, which learned potentials quenched from the melt and DFT then relaxed. One cell's values scatter about the glass's. Springs kept the hot anions from pairing. So fast a quench leaves more disorder than a real glass has, and the composition may really crystallise or unmix. VASP then calculated the cells in r²SCAN+rVV10 at one k-point, without spin. A cell counts as relaxed if no force is over 0.15 eV/Å. A learned potential proposes how the ions follow a strain or a field, and directions in which it slides are pinned. That can leave one cell's modulus a fifth too high. The moduli are Voigt's averages, an upper bound. Neighbours are counted within 1.32 times the cation's usual distance to its three nearest anions, and their means are over the cations. The mean bond length averages each kind of bond's median. The formation energy is from the elements' crystals and molecules, whose runs had their own cutoff and k-meshes, with no correction. The electrons' responses are plain r²SCAN's. The spectrum is of independent electrons on a finer mesh, with the empty bands raised by HSE06's shift. Tauc's line is fitted where α is 30,000 to 200,000 per cm, and no gap is given where it ends well below the cells' lowest transitions. The index is at 633 nm, from ε∞ in a finite field, with that spectrum's dispersion.", "check_against_measurements": {"summary": "Against measurements on dense films and bulk glasses of oxides and oxynitrides, this method's mean error, and its root-mean-square error in a change, were: density 1% low and 5% (45 cases); Young's modulus 18% low and 21% (29 cases); index 1% high and 3% (34 cases); dielectric constant κ 3% low and 37% (76 cases); Tauc gap 13% low and 23% (31 cases, and 1 with no value). Over amorphous materials of all sorts, they were 1% high and 2% for 50 bond lengths, and 1% high and 13% for 53 coordination numbers. No formation energy or thermal conductivity was compared.", "properties": {"density": {"bar": "met", "least_change_taken_as_resolved": "12%"}, "Young's modulus": {"bar": "missed, with an error in a change of 21% (23% among films), against a bar of 11% and 64% for predicting no change", "least_change_taken_as_resolved": "26%"}, "refractive index": {"bar": "missed, with an error in a change of 4.1% among films, against a bar of 3.5% and 19% for predicting no change", "least_change_taken_as_resolved": "7%"}, "dielectric constant κ": {"bar": "missed, with an error in a change of 37% (45% among films), against a bar of 15% and 90% for predicting no change", "least_change_taken_as_resolved": "57%"}, "mean bond length": {"bar": "missed, with an error in a change of 2.7% among films, against a bar of 2% and 22% for predicting no change", "least_change_taken_as_resolved": "4%"}, "mean coordination number": {"bar": "missed, with an error in a change of 13% (15% among films), against a bar of 10% and 69% for predicting no change", "least_change_taken_as_resolved": "17%"}}}, "atoms_in_the_cell": {"Ge": 5, "Hf": 7, "O": 66, "Sn": 21}, "density_g_per_cm3": 6.838, "youngs_modulus_gpa": 125.378, "mean_coordination": 5.636, "mean_bond_length_angstrom": 2.048, "formation_energy_ev_per_atom": -2.138, "static_dielectric_constant": 13.733, "refractive_index": 2.028, "bulk_modulus_gpa": 115.866, "shear_modulus_gpa": 47.504, "electronic_dielectric_constant": 3.957, "hse06_gap_between_levels_at_gamma_ev": 3.054, "failures": [], "structure_from_the_learned_potential": {"cubic_cell_side_angstrom": 10.778, "positions_angstrom": {"Ge": [[7.203, 10.264, 5.509], [0.698, 3.641, 7.303], [1.487, 7.117, 10.478], [10.263, 8.516, 1.938], [2.587, 9.785, 6.117]], "Hf": [[3.993, 4.223, 2.774], [5.815, 2.857, 5.387], [2.572, 10.066, 2.889], [2.028, 1.273, 8.599], [9.958, 9.228, 8.658], [3.759, 1.597, 0.775], [9.133, 4.998, 5.148]], "O": [[6.932, 1.673, 3.756], [4.563, 4.562, 6.152], [7.564, 5.598, 0.044], [7.803, 6.876, 5.051], [0.858, 1.881, 7.01], [2.059, 0.386, 1.239], [0.811, 10.652, 9.306], [5.618, 7.001, 7.146], [8.555, 5.459, 7.074], [0.881, 7.331, 1.44], [8.321, 9.423, 9.845], [5.005, 2.506, 7.38], [6.051, 1.709, 0.529], [6.172, 0.815, 6.083], [4.761, 6.047, 4.045], [9.57, 0.207, 7.666], [10.605, 6.588, 4.438], [9.669, 3.265, 4.027], [8.22, 7.165, 8.941], [2.292, 2.997, 1.917], [6.4, 9.664, 0.839], [1.295, 2.305, 10.297], [7.134, 4.285, 4.888], [6.307, 7.31, 1.947], [10.209, 5.038, 10.508], [8.864, 2.387, 6.364], [3.064, 7.922, 10.363], [4.447, 2.796, 4.047], [4.299, 3.482, 0.859], [0.798, 9.055, 3.285], [3.144, 0.254, 7.267], [7.104, 9.294, 6.92], [7.658, 3.496, 9.23], [5.09, 9.662, 8.904], [5.918, 4.67, 2.17], [0.3, 4.801, 2.161], [8.166, 0.438, 1.841], [6.402, 9.548, 4.136], [0.404, 7.772, 9.321], [9.591, 8.213, 6.841], [0.267, 4.522, 5.931], [5.259, 4.695, 9.589], [2.04, 5.465, 10.23], [0.803, 1.256, 4.344], [3.111, 5.954, 1.922], [2.281, 3.476, 8.136], [2.457, 7.295, 4.793], [3.625, 8.63, 2.307], [3.816, 1.296, 9.564], [8.184, 3.479, 1.263], [3.421, 8.433, 6.829], [10.183, 3.606, 8.488], [9.15, 7.379, 0.955], [3.293, 10.357, 4.679], [4.38, 0.462, 2.306], [10.388, 9.709, 0.706], [10.502, 2.084, 1.87], [8.557, 5.55, 3.172], [9.246, 1.306, 10.209], [9.1, 8.566, 3.232], [8.944, 10.463, 5.0], [7.014, 0.93, 8.774], [5.506, 7.334, 10.235], [3.338, 6.162, 7.883], [2.174, 4.499, 3.994], [0.789, 9.797, 6.071]], "Sn": [[1.544, 6.338, 3.326], [10.206, 8.544, 4.911], [6.286, 10.763, 2.614], [9.133, 5.334, 1.367], [4.167, 4.27, 8.077], [10.267, 0.943, 5.86], [6.664, 6.04, 3.544], [6.334, 3.806, 0.252], [0.859, 3.021, 3.44], [3.959, 6.512, 5.866], [8.754, 5.157, 9.048], [7.606, 7.362, 6.972], [4.412, 7.311, 1.164], [1.153, 4.05, 0.439], [5.199, 0.584, 7.957], [7.471, 0.33, 10.64], [7.367, 7.825, 0.08], [0.213, 0.76, 0.404], [8.712, 2.004, 8.332], [4.357, 7.857, 8.609], [8.57, 2.206, 2.706]]}}, "structure_relaxed_by_dft": {"cubic_cell_side_angstrom": 10.782, "positions_angstrom": {"Ge": [[7.202, 10.277, 5.497], [0.707, 3.657, 7.309], [1.479, 7.121, 10.48], [10.269, 8.525, 1.944], [2.581, 9.787, 6.12]], "Hf": [[3.995, 4.23, 2.78], [5.82, 2.849, 5.392], [2.579, 10.089, 2.887], [2.026, 1.285, 8.594], [9.977, 9.252, 8.65], [3.766, 1.591, 0.769], [9.118, 4.977, 5.156]], "O": [[6.932, 1.671, 3.761], [4.574, 4.565, 6.155], [7.574, 5.594, 0.053], [7.819, 6.876, 5.06], [0.843, 1.887, 7.021], [2.064, 0.384, 1.218], [0.801, 10.659, 9.292], [5.625, 7.013, 7.152], [8.561, 5.465, 7.078], [0.877, 7.322, 1.44], [8.333, 9.423, 9.835], [5.023, 2.515, 7.387], [6.058, 1.695, 0.541], [6.16, 0.814, 6.092], [4.764, 6.064, 4.049], [9.552, 0.219, 7.654], [10.612, 6.586, 4.438], [9.681, 3.245, 4.04], [8.217, 7.157, 8.953], [2.307, 2.995, 1.912], [6.399, 9.661, 0.831], [1.286, 2.313, 10.294], [7.134, 4.284, 4.898], [6.308, 7.325, 1.944], [10.222, 5.04, 10.514], [8.847, 2.407, 6.365], [3.057, 7.936, 10.357], [4.451, 2.799, 4.048], [4.321, 3.476, 0.869], [0.807, 9.068, 3.29], [3.142, 0.262, 7.266], [7.103, 9.294, 6.906], [7.657, 3.505, 9.231], [5.087, 9.663, 8.91], [5.917, 4.691, 2.176], [0.299, 4.782, 2.161], [8.172, 0.425, 1.843], [6.393, 9.55, 4.125], [0.384, 7.765, 9.323], [9.593, 8.227, 6.847], [0.262, 4.512, 5.92], [5.273, 4.701, 9.597], [2.048, 5.467, 10.227], [0.822, 1.258, 4.354], [3.11, 5.954, 1.915], [2.293, 3.477, 8.137], [2.457, 7.289, 4.816], [3.615, 8.633, 2.303], [3.82, 1.304, 9.562], [8.188, 3.477, 1.278], [3.42, 8.439, 6.845], [10.185, 3.615, 8.485], [9.142, 7.383, 0.975], [3.306, 10.346, 4.683], [4.373, 0.461, 2.311], [10.39, 9.716, 0.703], [10.509, 2.058, 1.884], [8.559, 5.529, 3.18], [9.25, 1.31, 10.211], [9.105, 8.573, 3.248], [8.943, 10.489, 4.987], [7.002, 0.936, 8.785], [5.508, 7.333, 10.233], [3.339, 6.158, 7.893], [2.18, 4.502, 3.992], [0.78, 9.802, 6.094]], "Sn": [[1.549, 6.347, 3.332], [10.218, 8.543, 4.917], [6.284, 10.77, 2.603], [9.143, 5.336, 1.373], [4.182, 4.274, 8.084], [10.259, 0.965, 5.852], [6.673, 6.066, 3.546], [6.34, 3.812, 0.267], [0.865, 3.019, 3.435], [3.97, 6.513, 5.876], [8.766, 5.156, 9.052], [7.614, 7.367, 6.983], [4.413, 7.316, 1.163], [1.164, 4.058, 0.439], [5.191, 0.585, 7.965], [7.48, 0.321, 10.642], [7.371, 7.824, 0.077], [0.213, 0.759, 0.396], [8.701, 2.007, 8.335], [4.355, 7.857, 8.616], [8.578, 2.193, 2.711]]}}, "run_times": ["melt and quench on the learned potential PET-MAD-S 1.6 (with VASP's single points, to correct its pressure), 6 runs (99 to 102 atoms): 3,122 to 4,733 s each on 16 vCPUs (AMD EPYC).", "r²SCAN+rVV10 relaxation in VASP, 6 runs (99 to 102 atoms): 658 to 5,388 s each on 16 vCPUs (AMD EPYC, Intel Xeon).", "r²SCAN response to a field in VASP, 4 runs (99 to 102 atoms): 1,119 to 2,655 s each on 16 vCPUs (AMD EPYC, Intel Xeon).", "r²SCAN+rVV10 force constants in VASP, 4 runs (99 to 102 atoms): 1,283 to 1,520 s each on 16 vCPUs (AMD EPYC, Intel Xeon).", "r²SCAN+rVV10 elastic constants in VASP, 6 runs (99 to 102 atoms): 2,081 to 3,079 s each on 16 vCPUs (AMD EPYC, Intel Xeon).", "HSE06 levels in VASP, 4 runs (99 to 102 atoms): 302 to 406 s each on 16 vCPUs (AMD EPYC).", "r²SCAN optical spectrum in VASP, 4 runs (99 to 102 atoms): 1,898 to 2,774 s each on 16 vCPUs (AMD EPYC, Intel Xeon)."]}